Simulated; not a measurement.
{"formula": "PbIBr", "space_group": "Pnma", "property": "point defect", "of": {"defect": "interstitial Br"}, "method": {"name": "r²SCAN+rVV10 supercell at one k-point, searched from several starting structures in PBEsol, corrected for its size, and set against HSE06's band edges", "program": "VASP 6.6.1, with our DFT code for the band edges and the permittivity, and pydefect 0.10.1 for the correction", "known_error": "This sort of defect wasn't checked systematically, but donors' levels deeper than 0.1 eV were 0.4 eV from measured ones on average, and anion vacancies' 0.6 eV; formation energies were 0.5 eV off for Schottky and Frenkel pairs, nearly all in halides, and a like calculation of neutral oxygen vacancies was 0.8 eV off."}, "notes": ["Charges from +3 to −1 were calculated, in a supercell of 48 atoms whose images lie 12.4 Å apart. There, at one mean-value k-point, away from Γ, VASP relaxed 16 defect structures with PBEsol, and then, with r²SCAN+rVV10, the best at each charge that the defect held. A relaxation stops, often at its first step in the second functional, once it is predicted to gain under 4 meV more in the first or 8 meV in the second, and that gain is counted. One that runs out of steps may have up to 50 meV left. The size correction (after Kumagai and Oba) uses a static permittivity of 22 to 60 by axis.", "The remaining notes are on the crystal's structure and ground state.", "Without spin–orbit coupling, the gap in r²SCAN+rVV10 of a halide of Tl or Pb is typically about 10% too narrow.", "With spin–orbit coupling a gap in r²SCAN+rVV10 is usually too narrow, so it needn't be nearer the real one than the gap without."], "caution": "Some of these results are doubtful; see the notes after them.", "values": {"stable_charges": null, "transition_levels": null, "formation_energy_with_fermi_level_at_valence_band_top_eV": null, "formation_energy_with_fermi_level_in_mid_gap_eV": null}, "structure": {"cell": {"a": 8.664, "b": 4.443, "c": 10.485}, "sites": [["Pb", "4c", 0.1639, 0.25, 0.1546], ["I", "4c", 0.0004, 0.25, 0.6708], ["Br", "4c", 0.3428, 0.25, 0.4464]], "relaxed_in": "r²SCAN+rVV10", "starting_structure": "a calculated one from the Materials Project"}, "ground_state": {"method": "r²SCAN+rVV10", "program": "our DFT code", "energy_above_hull_meV_per_atom": 0, "magnetic_order": "none"}, "notes_on_the_results": {"notes": ["The band edges are HSE06's, by our DFT code, 3.3 eV apart. Aligned by the mean electrostatic potential, HSE06's valence-band top lies 0.30 eV below r²SCAN+rVV10's, and its conduction-band bottom 0.11 eV above r²SCAN+rVV10's, whose gap is 2.84 eV with the supercell's settings. These values leave out spin–orbit coupling, which narrows the ground state's gap by 0.75 eV. Unless it is said below, a deep level stays put while those edges move, so its depth changes by that edge's shift.", "The defect's levels aren't settled, since at a charge of +3 the whole cell rearranged. Started from the same rearrangement, the perfect supercell gains nothing that matters in PBEsol, so the rearrangement is the defect's own, and reaches too far for this cell.", "The study goes on without counting those runs of the defect, so none of the numbers below is settled. As the Fermi level rises through the gap, the defect's charge goes from +2 to +1, then −1. (+2/+1) lies 0.27 eV above the valence-band top and 2.98 eV below the conduction-band bottom. (+1/−1) lies 1.69 eV above the valence-band top and 1.57 eV below the conduction-band bottom. It takes more than one electron at once (negative U), and there the charge 0 lies 0.30 eV higher. A missing state could only deepen the acceptor level.", "At a charge of −1, it has 3 Pb at 3.01 to 3.26 Å, 2 Br at 3.16 Å and 2 I at 3.19 to 3.31 Å, and one I atom has moved 1.2 Å away from it. At a charge of +1, it has 1 I at 2.61 Å, 1 Br at 2.96 Å and 1 Pb at 3.04 Å, and one I atom has moved 1.5 Å away from it. At a charge of +2, with one unpaired electron and 68% of the atoms' spin on three I, it has 1 I at 2.71 Å, 1 Pb at 3.02 Å and 1 Br at 3.23 Å, and one I atom has moved 2.1 Å away from it.", "Formation energy, not settled: 2.88 eV with the Fermi level in mid-gap (0.98 eV at the valence-band top and 1.37 eV at the conduction-band bottom), under the conditions of growth that favour the defect most, with a chemical potential, counted from the element at 0 K, of −1.54 eV for Br, in equilibrium with I₂ gas at 1000 K and 1 bar and solid PbBr₂ from the Materials Project. Under the conditions that favour it least, it costs 0.05 eV more.", "At a charge of 0 the defect can capture an electron from the conduction-band bottom, which frees 1.87 eV. Its luminescence isn't settled, since its levels aren't, so these numbers are only for information. The atoms then move, by 14.3 amu^½ Å in mass-weighted distance, and give 0.99 eV to phonons, so the emission peaks at 0.88 eV. Of that relaxation, 0.20 eV is the correction for the cell's size, mostly for the ions' polarisation beyond it. The motion and its forces are only those within the cell. By the forces that set off that motion, the phonons' mean energy is 17 meV, and so the Huang–Rhys factor is 60. That makes the band 0.30 eV wide at half its height in the cold, and 0.54 eV at 300 K. The two states' parabolas cross 0.19 eV up, which is the classical barrier to capture without light. Any error in HSE06's gap passes into these energies. This capture is at the level (0/−1), 1.39 eV above the valence-band top and 1.87 eV below the conduction-band bottom. That isn't among the levels above, since the state at a charge of 0 misses being stable by 0.30 eV where it comes nearest. In that state, with one unpaired electron and 80% of the atoms' spin on one I and one Br, it has 2 I at 2.82 to 3.24 Å, 2 Pb at 3.00 Å and 2 Br at 3.27 to 3.31 Å, and one I atom has moved 1.1 Å away from it.", "At a charge of +3 and −1 at least one starting structure didn't settle, or rearranged the whole cell, and is left out. That near the valence-band top, and at so high a charge, (+2/+1) may not lie in the gap at all, given the error of the correction for the cell's size.", "These further numbers aren't settled. Another state at a charge of +3 isn't counted, since the whole cell rearranged. If it is counted, then by r²SCAN+rVV10's own states, at +3, +2, +1, 0 and −1, (+3/+1) lies 0.28 eV above the valence-band top.", "Each charge's spin was chosen at a k-point that splits degenerate levels, and in PBEsol unless another came close there, so a higher one may be the true one. Only its likeliest places were calculated, so a lower one may have been missed. At a charge of +2 it has pushed one I so far that it may have taken that atom's site, and left that atom as the interstitial. The two may then cost less apart. Only the nearest neighbours are listed, so longer bonds may be left out."]}, "run_times": {"this_property": ["Our DFT code, r²SCAN single point, 2 runs (12 atoms): 7 s (45 k-points) and 16 s (108 k-points) on 4 vCPUs (AMD EPYC).", "Our DFT code, r²SCAN single point with band energies, 3 runs (12 atoms): from 15 s (45 k-points, bands at 64 k-points) to 43 s (72 k-points, bands at 4 k-points) on 4 vCPUs, summing to 81 s.", "Our DFT code, r²SCAN single point with band energies (12 atoms, 45 k-points, bands at 27 k-points): 3 s on one H100 GPU.", "Our DFT code, HSE06 single point with band energies (12 atoms, 45 k-points, bands at 7 k-points): 3.0 min on 16 vCPUs (Intel Xeon).", "Our DFT code, r²SCAN DFPT Γ-point phonons, permittivity and Born charges with their ground state (12 atoms, 45 k-points, 84-point k-mesh for the density and further k-points of its own for the field's response): 6 s on one H100 GPU.", "Our DFT code, r²SCAN DFPT Γ-point phonons with their ground state (12 atoms, 96 k-points): 46 s on 16 vCPUs (AMD EPYC).", "pydefect, finite-size charge corrections, 21 runs: 2 to 3 s each on 4 vCPUs, summing to 50 s.", "Its runs, timed or not, include those on the perfect crystal, and any on an element, but not those behind its hull of competing phases."]}}